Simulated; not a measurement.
{"formula": "Ag2Mg2F7", "space_group": "Fd-3m", "property": "magnetic ground state among collinear orders", "method": {"name": "r²SCAN", "program": "dft", "known_error": "On oxides and halides that come out as metals without a U in our tests, it told rightly whether a magnet has a net moment or is an antiferromagnet in 25 of 44, and gave moments to 32 of 38 that have no magnetic order. Its competing phases and elements may have used any of our builds. Put on one zero, their energies agreed within 0.13 meV per atom in nine of ten, but about one magnetic run in fifty ended in another state."}, "notes": ["The moments are spins alone, and a site's is that within a sphere whose radius is about 0.4 of its atom's shortest bond.", "A label such as F1 counts that element's sites, in the structure's order.", "Without a U, r²SCAN can turn an insulating oxide or halide with moments into a metal.", "r²SCAN can give a metal moments that are too large, or that the real one lacks, and can choose the wrong order."], "caution": "Some of these results are doubtful; see the notes after them.", "values": {"magnetic_order": "ferromagnetic", "kind_of_order_is_decided_in_this_method": true, "net_moment_μB_per_formula_unit": 1.0, "magnetisation_T": 0.086, "site_moments_μB": {"Ag": 0.34, "F1": 0.19}, "spin_polarisation_at_fermi_level_percent": -100, "whole_band_gap_of_the_insulating_spin_eV": 3.92, "list_of_orders": [{"order": "parallel spins", "energy_meV_per_magnetic_atom": 0}, {"order": "spins opposed in 1/4 of the Ag–Ag pairs at 3.63 Å and half at 6.29 Å", "energy_meV_per_magnetic_atom": 14.0}, {"order": "spins opposed in 1/3 of the Ag–Ag pairs at 3.63 Å and 2/3 at 6.29 Å", "energy_meV_per_magnetic_atom": 21}, {"order": "spins opposed in 2/3 of the Ag–Ag pairs at 3.63 Å and 2/3 at 6.29 Å", "energy_meV_per_magnetic_atom": 33}]}, "structure": {"origin_choice": 2, "cell": {"a": 10.264}, "sites": [["Ag", "16c", 0, 0, 0], ["Mg", "16d", 0.5, 0.5, 0.5], ["F", "8a", 0.125, 0.125, 0.125], ["F", "48f", 0.4243, 0.125, 0.125]], "relaxed_in": "r²SCAN", "starting_structure": "a calculated one from the Alexandria database"}, "ground_state": {"method": "r²SCAN", "program": "dft", "energy_above_hull_meV_per_atom": 15}, "notes_on_the_results": {"notes": ["By their coarse meshes of k-points, the list's energies can be several meV off.", "The polarisation is averaged over about 0.1 eV, and is negative since it favours the minority spin.", "This is the lowest state found from six collinear starts. The list's distances and energies, per Ag, are from rougher runs with fewer k-points, on the structure relaxed from parallel spins. With the two compared states relaxed and with the full k-points, the best other state lies 7.2 meV per Ag higher. The list leaves out further states, from +35 up.", "The best other state, which lay at +14.0 meV per Ag in the rougher runs, has relaxed into a structure that differs from the ground state's by shifts of up to 0.18 Å. A start with parallel spins that is relaxed from there reaches no clearly lower form.", "The Ag ions lie on a symmetry axis and, by a rough count from the net moment, may have their d level partly filled, and no run started from a Jahn–Teller distortion that alternates from ion to ion. So r²SCAN could have missed a gap that needs such a distortion, or an order of the orbitals or charges.", "The ground state's Fermi level lies about 0.1 eV below a gap of about 3.1 eV, with 2 holes between them for every 22 atoms. It is a half-metal, with its gap in the majority spin."]}}